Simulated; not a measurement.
{"formula": "TlAlTe2", "space_group": "I4/mcm", "property": "band gap", "method": {"name": "HSE06, without phonons or spin–orbit coupling, but for the values that name the coupling", "program": "dft", "known_error": "In our tests on 56 compounds of Tl, Pb or Bi, HSE06 without spin–orbit coupling missed the measured gap by 0.5 eV on average, and was usually too wide."}, "notes": ["The change that spin–orbit coupling makes to the gap is from HSE06 made self-consistent with it.", "In our tests on 16 gaps under 4 eV, HSE06 with the coupling was 0.2 eV narrower than measured on average, and it can be 1 eV narrower in an ionic crystal.", "Coordinates of k are in the reciprocal axes of the conventional cell."], "structure": {"cell": {"a": 8.528, "c": 6.812}, "sites": [["Tl", "4a", 0, 0, 0.25], ["Al", "4b", 0, 0.5, 0.25], ["Te", "8h", 0.1676, 0.6676, 0]], "relaxed_in": "r²SCAN+rVV10", "starting_structure": "a calculated one, made by putting other elements into a structure from the Materials Project or the Crystallography Open Database and relaxing it with the learned potential PET-OMat"}, "values": {"band_gap_eV": 1.01, "gap_type": "direct", "valence_top_at": "zone-boundary point k = (1, 0, 0)", "conduction_bottom_at": "zone-boundary point k = (1, 0, 0)", "least_direct_gap_eV": 1.01, "band_gap_with_spin_orbit_eV": 0.8, "gap_type_with_spin_orbit": "indirect, but nearly direct", "least_direct_gap_with_spin_orbit_eV": 0.82}, "ground_state": {"method": "r²SCAN+rVV10", "program": "dft", "energy_above_hull_meV_per_atom": 0, "band_gap_eV": 0.88, "band_gap_with_spin_orbit_eV": 0.67, "magnetic_order": "none"}, "notes_on_the_results": {"notes": ["The valence bands are as high at a point near k = (0, 0, 0.79), to within 0.01 eV."]}, "run_times": {"this_property": ["HSE06 single point with band energies, 2 runs (8 atoms, bands at 3 k-points): 9 s (3×3×3 k-mesh) and 12 s (4×4×4 k-mesh) on 16 vCPUs (Intel Xeon).", "HSE06+SOC single point with band energies (8 atoms, 3×3×3 k-mesh, bands at 3 k-points): 62 s on 16 vCPUs (Intel Xeon 6975P-C).", "Together these used 22 vCPU-minutes."]}}